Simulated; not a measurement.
{"series": "Ir(C2H5)(CO)3*, on the clean faces of conductors", "what_changes": "the face", "about": "These values are gathered from the members' own records, and the series may have further members that aren't given here. A pair of members is compared in the methods that have both. The methods disagree on it if two put it in opposite orders, each by more than any stated margin, and it's otherwise too close to tell if one is within that margin. Signs are counted likewise. A percentage is null where the mean size is within the margin. Agreement between methods doesn't show that they're right.", "quantities": [{"quantity": "the energy of Ir(solid) + 5 CH4(g) + 3 H2O(g) → Ir(C2H5)(CO)3* + 10.5 H2(g), in eV", "methods_and_checks": ["Plane-wave PAW DFT. rev-vdW-DF2 made the structures and vibrations, from starts that learned potentials proposed, and r²SCAN+rVV10, optB88-vdW and RPBE are single points on those structures. optB88-vdW is close kin to rev-vdW-DF2, so their agreement shows little, and RPBE has no dispersion, so it binds large fragments too weakly. A star marks what is adsorbed. Each fragment is alone in its cell on a clean face, where a film that grows is crowded and rough. Energies are electronic, with no zero-point energy unless they say so. Against 9 binding energies of H, O and small molecules on Ru, Rh and Ir, derived from measurements, the mean absolute error was 0.33 eV (29% of the mean size) in rev-vdW-DF2, 0.49 (43%) in r²SCAN+rVV10, 0.33 (29%) in optB88-vdW and 0.29 (25%) in RPBE. In rev-vdW-DF2, all of them were too strong. RPBE's error is mostly that of NH₃ and two alkanes, which it binds too weakly or not at all. In rev-vdW-DF2, 7 differences between them of over 0.2 eV (0.61 on average) were 25% off, and 100% had the right sign. So rev-vdW-DF2 missed our pass mark (0.2 eV and 25%, with differences under 50% off and 85% right in sign). Trends between faces are barely tested. No measured case had a halogen, a precursor or a large ligand, or was on Mo or a compound. In all 26 whole reactions that were checked against tabulated enthalpies (of metal halides, carbonyls and RuO₄), all four methods put the way from the gaseous precursor to the film too far uphill, by a mean 1.6 to 1.9 eV a molecule (47% to 57% of the mean size). Their spread doesn't show this error, and how it's shared among the steps is unknown."], "members": [{"member": "Ir(111)", "note": "It has a ligand that touches its Ir only by another atom than the usual C, which is 2.69 Å away. In DFT 3 of its 7 starts didn't stay whole, and the lowest of those became Ir(C2H5)(CO)2* + CO*, so this minimum may be a high and short-lived one, whose energy is no guide to how strongly the face binds it.", "rev-vdW-DF2": 4.54, "r²SCAN+rVV10": 4.9, "optB88-vdW": 4.35, "RPBE": 6.53}, {"member": "IrAl(110)", "rev-vdW-DF2": 4.88, "r²SCAN+rVV10": 5.43, "optB88-vdW": 4.59, "RPBE": 6.46}], "agreement": {"margin": 0.05, "all methods but RPBE": {"on_each_member's_sign": {"agree": 2, "disagree": 0}, "on_each_pair's_order": {"agree": 1, "disagree": 0}}, "all methods": {"on_each_member's_sign": {"agree": 2, "disagree": 0}, "on_each_pair's_order": {"agree": 0, "disagree": 1}}, "r²SCAN+rVV10 against rev-vdW-DF2": {"on_each_member's_sign": {"agree": 2, "disagree": 0}, "on_each_pair's_order": {"agree": 1, "disagree": 0}, "mean_difference": 0.455, "mean_absolute_difference_as_percent_of_the_mean_size": 9.7, "mean_absolute_difference_in_changes_between_members_as_percent_of_their_mean_size": 55.9}, "optB88-vdW against rev-vdW-DF2": {"on_each_member's_sign": {"agree": 2, "disagree": 0}, "on_each_pair's_order": {"agree": 1, "disagree": 0}, "mean_difference": -0.24, "mean_absolute_difference_as_percent_of_the_mean_size": 5.1, "mean_absolute_difference_in_changes_between_members_as_percent_of_their_mean_size": 29.4}, "RPBE against rev-vdW-DF2": {"on_each_member's_sign": {"agree": 2, "disagree": 0}, "on_each_pair's_order": {"agree": 0, "disagree": 1}, "mean_difference": 1.79, "mean_absolute_difference_as_percent_of_the_mean_size": 37.9, "mean_absolute_difference_in_changes_between_members_as_percent_of_their_mean_size": 120.6}}}]}